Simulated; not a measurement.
{"formula": "Ti6InSn", "space_group": "Amm2", "property": "surface energy and work function", "of": {"face": "(1 0 0)", "terminations": ["Ti3In, with Ti3Sn at 2.38 Å beneath it as cut", "Ti3Sn, with Ti3In at 2.38 Å beneath it as cut"]}, "method": {"name": "r²SCAN on a slab", "program": "dft", "known_error": "In our r²SCAN tests on four faces of Fe and Ni, work functions were 0.25 to 1.0 eV too low, and Fe's mean surface energy matched measurement; other magnets' are untested."}, "notes": ["The slab was started in the crystal's magnetic order, and no other was tried at the face.", "The surface stress is rough: in our test on one face of a metal, it went from 0.8 to 1.9 N/m with the mesh and the thickness.", "The moments are sizes, for each element's outermost atoms, however deep those lie. Each is within a sphere whose radius is about 0.4 of its atom's shortest bond, so a change in that bond at the face changes the value by that alone.", "The slab's two sides differ, so its energy and stress are their means, and any pair of numbers is in the order of the terminations.", "The slab is bare and stoichiometric. A learned potential (PET-OMat) chose its cut and starting positions, from which r²SCAN relaxed it, with its middle held. A reconstruction may have been missed, and no other thickness was tried.", "The values leave out spin–orbit coupling."], "caution": "The crystal's structure or ground state is in some doubt; see the notes after the results.", "structure": {"cell": {"a": 4.752, "b": 6.121, "c": 9.967}, "sites": [["Ti", "2a", 0, 0, 0], ["Ti", "2b", 0.5, 0, 0.2843], ["Ti", "4d", 0, 0.2406, 0.7331], ["Ti", "4e", 0.5, 0.2417, 0.5541], ["In", "2a", 0, 0, 0.4751], ["Sn", "2b", 0.5, 0, 0.8107]], "relaxed_in": "r²SCAN", "starting_structure": "a calculated one from the Open Quantum Materials Database", "slab": {"atoms": 48, "thickness_A": 14.3, "surface_cell": {"a": 6.12, "b": 9.97, "gamma": 90.0}}}, "values": {"mean_surface_energy_J_per_m2": 1.63, "work_function_eV": [4.26, 4.12], "mean_tensile_surface_stress_averaged_over_directions_N_per_m": 1.1, "outer_atoms_move_out_from_slab_middle_A": [{"Ti": -0.11, "In": 0.17}, {"Ti": -0.11, "Sn": 0.19}], "moment_within_spheres_of_topmost_atoms_μB": [{"Ti": 1.07}, {"Ti": 1.11}], "their_moment_within_spheres_in_the_crystal_μB": [{"Ti": {"least": 0.06, "greatest": 0.99}}, {"Ti": {"least": 0.12, "greatest": 1.02}}]}, "ground_state": {"method": "r²SCAN", "program": "dft", "energy_above_hull_meV_per_atom": 7, "magnetic_order": "antiferromagnetic"}, "notes_on_the_results": {"notes": ["The cut breaks 19.7 Ti–Ti (2.90 to 2.97 Å), 9.8 Ti–In (2.91 to 3.04 Å) and 9.8 Ti–Sn (2.90 to 3.03 Å) bonds per nm², for the two new faces together.", "The remaining notes are on the crystal's structure and ground state.", "The crystal's relaxation began in space group P-6m2 with 8 atoms in the primitive cell, and didn't keep that symmetry.", "Only some starts reach its moments, and DFT often gives such a metal moments that the real one lacks, so this one's may not be real."]}, "run_times": {"this_property": ["The learned potential PET-OMat, first guess at the structure, which DFT may not use (16 atoms): 12 s on 4 vCPUs (AMD EPYC).", "The learned potential PET-OMat, screening and relaxations of candidate slabs, 3 runs (at most 96 atoms): from 46 s (1 face) to 3.1 min (12 faces) on 16 vCPUs (AMD EPYC), summing to 5.9 min.", "r²SCAN relaxation in a fixed cell, 3 runs (spin-polarised, cell with vacuum): from 4.8 min (32 atoms, 48 k-points, 5 steps) to 12 min (48 atoms, 32 k-points, 8 steps) on 16 vCPUs (Intel Xeon), summing to 25 min.", "r²SCAN single point, 6 runs (spin-polarised): from 91 s (16 atoms, 756 k-points) to 9.6 min (48 atoms, 60 k-points, cell with vacuum) on 16 vCPUs (Intel Xeon), summing to 30 min.", "Together these used 16 vCPU-hours.", "These runs were for 3 cuts of its faces together."]}}